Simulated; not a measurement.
{"material": "amorphous Ge₆₇Ta₁₆Ti₁₀Al₇ oxide", "family": "optical oxide films and glasses", "design": {"base": "Ge", "second": "Al", "second_percent": 7, "third": "Ti", "third_percent": 10, "fourth": "Ta", "fourth_percent": 16}, "nominal_atomic_percent": {"Al": 2.3, "Ge": 22.0, "O": 67.16, "Ta": 5.25, "Ti": 3.28}, "method": "One cell of this glass, which learned potentials quenched from the melt and DFT then relaxed. One cell's values scatter about the glass's. Springs kept the hot anions from pairing. So fast a quench leaves more disorder than a real glass has, and the composition may really crystallise or unmix. VASP then calculated the cells in r²SCAN+rVV10 at one k-point, without spin. A cell counts as relaxed if no force is over 0.15 eV/Å. A learned potential proposes how the ions follow a strain or a field, and directions in which it slides are pinned. That can leave one cell's modulus a fifth too high. The moduli are Voigt's averages, an upper bound. Neighbours are counted within 1.32 times the cation's usual distance to its three nearest anions, and their means are over the cations. The mean bond length averages each kind of bond's median. The formation energy is from the elements' crystals and molecules, whose runs had their own cutoff and k-meshes, with no correction. The electrons' responses are plain r²SCAN's. The spectrum is of independent electrons on a finer mesh, with the empty bands raised by HSE06's shift. Tauc's line is fitted where α is 30,000 to 200,000 per cm, and no gap is given where it ends well below the cells' lowest transitions. The index is at 633 nm, from ε∞ in a finite field, with that spectrum's dispersion.", "check_against_measurements": {"summary": "Against measurements on dense films and bulk glasses of oxides and oxynitrides, this method's mean error, and its root-mean-square error in a change, were: density 1% low and 5% (45 cases); Young's modulus 18% low and 21% (29 cases); index 1% high and 3% (34 cases); dielectric constant κ 3% low and 37% (76 cases); Tauc gap 13% low and 23% (31 cases, and 1 with no value). Over amorphous materials of all sorts, they were 1% high and 2% for 50 bond lengths, and 1% high and 13% for 53 coordination numbers. No formation energy or thermal conductivity was compared.", "properties": {"density": {"bar": "met", "least_change_taken_as_resolved": "12%"}, "Young's modulus": {"bar": "missed, with an error in a change of 21% (23% among films), against a bar of 11% and 64% for predicting no change", "least_change_taken_as_resolved": "26%"}, "refractive index": {"bar": "missed, with an error in a change of 4.1% among films, against a bar of 3.5% and 19% for predicting no change", "least_change_taken_as_resolved": "7%"}, "dielectric constant κ": {"bar": "missed, with an error in a change of 37% (45% among films), against a bar of 15% and 90% for predicting no change", "least_change_taken_as_resolved": "57%"}, "Tauc gap": {"bar": "missed, with an error in a change of 23%, against a bar of 9% and 39% for predicting no change", "least_change_taken_as_resolved": "26%"}, "mean bond length": {"bar": "missed, with an error in a change of 2.7% among films, against a bar of 2% and 22% for predicting no change", "least_change_taken_as_resolved": "4%"}, "mean coordination number": {"bar": "missed, with an error in a change of 13% (15% among films), against a bar of 10% and 69% for predicting no change", "least_change_taken_as_resolved": "17%"}}}, "atoms_in_the_cell": {"Al": 2, "Ge": 22, "O": 68, "Ta": 6, "Ti": 3}, "density_g_per_cm3": 4.433, "youngs_modulus_gpa": 55.979, "mean_coordination": 4.394, "mean_bond_length_angstrom": 1.799, "formation_energy_ev_per_atom": -2.188, "static_dielectric_constant": 7.784, "refractive_index": 1.775, "tauc_gap_ev": 5.167, "bulk_modulus_gpa": 40.347, "shear_modulus_gpa": 22.061, "electronic_dielectric_constant": 3.064, "hse06_gap_between_levels_at_gamma_ev": 5.0, "failures": [], "structure_from_the_learned_potential": {"cubic_cell_side_angstrom": 11.479, "positions_angstrom": {"Al": [[9.197, 7.324, 9.238], [10.735, 0.193, 10.116]], "Ge": [[0.43, 8.89, 9.106], [4.391, 2.183, 0.988], [8.843, 4.782, 7.352], [7.334, 7.848, 0.111], [3.235, 9.924, 4.133], [9.651, 3.603, 4.836], [1.246, 1.321, 0.563], [0.438, 2.327, 3.2], [6.171, 0.912, 6.326], [6.709, 9.524, 5.703], [4.079, 8.45, 6.835], [0.404, 6.308, 10.648], [5.662, 10.939, 0.252], [8.682, 7.573, 4.555], [4.522, 8.648, 1.732], [2.235, 3.548, 6.835], [5.837, 10.465, 8.48], [9.078, 3.564, 0.66], [4.595, 5.42, 7.714], [1.835, 6.233, 4.959], [6.596, 3.839, 5.345], [1.515, 7.656, 2.056]], "O": [[2.108, 2.72, 3.493], [7.062, 11.11, 1.308], [0.584, 6.359, 0.919], [0.768, 4.755, 9.897], [7.535, 3.697, 6.905], [10.271, 1.163, 8.677], [6.277, 10.501, 10.123], [11.277, 9.572, 4.556], [10.223, 3.25, 10.89], [8.394, 6.124, 8.276], [11.446, 8.548, 1.859], [5.653, 2.29, 5.409], [10.437, 8.219, 8.332], [1.009, 11.235, 1.28], [7.864, 9.177, 4.465], [3.781, 6.976, 7.707], [10.169, 6.684, 10.606], [5.521, 0.645, 7.911], [4.68, 9.353, 3.379], [2.781, 2.046, 0.351], [1.047, 2.829, 7.887], [8.653, 7.899, 1.232], [9.793, 10.754, 2.293], [7.91, 0.901, 6.566], [3.007, 9.272, 5.745], [5.241, 7.062, 2.622], [1.923, 9.342, 3.117], [5.548, 8.147, 5.798], [5.963, 8.767, 0.633], [8.011, 3.409, 4.301], [6.579, 6.227, 0.233], [7.322, 6.505, 4.647], [4.39, 9.544, 8.16], [3.566, 6.563, 4.942], [9.812, 6.974, 3.387], [5.559, 5.235, 6.281], [9.379, 5.114, 1.387], [4.797, 3.849, 0.44], [1.034, 9.431, 7.569], [8.724, 2.185, 1.646], [3.12, 0.168, 4.244], [0.859, 7.347, 5.873], [1.4, 6.392, 3.289], [4.618, 2.045, 2.685], [0.226, 2.409, 1.468], [9.975, 3.818, 8.289], [3.326, 4.288, 7.986], [0.189, 0.669, 3.71], [7.108, 9.777, 7.416], [4.175, 10.318, 0.943], [0.015, 10.151, 10.165], [10.291, 2.179, 5.741], [0.552, 1.417, 10.408], [9.544, 7.833, 6.039], [10.854, 3.652, 3.605], [9.351, 0.241, 11.134], [5.552, 5.141, 9.178], [9.743, 5.031, 5.848], [1.322, 7.574, 9.855], [7.621, 3.697, 11.048], [5.637, 4.561, 3.965], [5.369, 1.201, 11.434], [3.051, 7.768, 1.213], [3.11, 2.363, 5.952], [5.832, 10.998, 5.301], [10.251, 10.653, 6.618], [1.51, 4.685, 5.697], [7.875, 8.159, 10.006]], "Ta": [[11.336, 3.179, 9.369], [9.714, 0.861, 6.91], [11.184, 8.795, 6.256], [5.403, 6.393, 4.314], [6.087, 4.686, 10.902], [0.068, 10.417, 2.806]], "Ti": [[3.541, 1.899, 4.211], [8.691, 0.361, 1.268], [10.055, 6.83, 1.592]]}}, "structure_relaxed_by_dft": {"cubic_cell_side_angstrom": 11.413, "positions_angstrom": {"Al": [[9.144, 7.305, 9.164], [10.614, 0.215, 10.059]], "Ge": [[0.455, 8.855, 9.093], [4.378, 2.201, 0.986], [8.751, 4.79, 7.298], [7.323, 7.829, 0.111], [3.232, 9.841, 4.104], [9.587, 3.637, 4.78], [1.245, 1.305, 0.544], [0.44, 2.335, 3.178], [6.106, 0.904, 6.279], [6.672, 9.458, 5.672], [4.044, 8.376, 6.81], [0.406, 6.247, 10.579], [5.628, 10.888, 0.274], [8.65, 7.529, 4.548], [4.49, 8.584, 1.694], [2.222, 3.464, 6.79], [5.825, 10.401, 8.449], [9.036, 3.531, 0.699], [4.566, 5.361, 7.675], [1.82, 6.186, 4.937], [6.529, 3.828, 5.293], [1.508, 7.594, 2.027]], "O": [[2.123, 2.724, 3.429], [6.996, 11.068, 1.375], [0.574, 6.285, 0.917], [0.808, 4.709, 9.822], [7.483, 3.653, 6.856], [10.13, 1.203, 8.644], [6.283, 10.474, 10.088], [11.232, 9.498, 4.532], [10.168, 3.245, 10.844], [8.284, 6.142, 8.207], [11.365, 8.487, 1.823], [5.593, 2.276, 5.347], [10.412, 8.175, 8.285], [1.026, 11.154, 1.268], [7.826, 9.132, 4.418], [3.707, 6.897, 7.672], [10.107, 6.617, 10.504], [5.492, 0.651, 7.883], [4.676, 9.223, 3.378], [2.773, 2.048, 0.333], [1.008, 2.756, 7.817], [8.627, 7.88, 1.253], [9.728, 10.647, 2.303], [7.856, 0.872, 6.455], [2.982, 9.246, 5.735], [5.197, 6.982, 2.517], [1.918, 9.241, 3.083], [5.525, 8.067, 5.788], [5.936, 8.742, 0.613], [7.946, 3.433, 4.237], [6.61, 6.197, 0.214], [7.278, 6.465, 4.588], [4.391, 9.45, 8.148], [3.54, 6.579, 4.91], [9.81, 6.924, 3.415], [5.516, 5.199, 6.222], [9.323, 5.098, 1.395], [4.756, 3.877, 0.478], [1.08, 9.389, 7.559], [8.727, 2.176, 1.739], [3.062, 0.147, 4.137], [0.855, 7.275, 5.89], [1.374, 6.339, 3.27], [4.652, 2.028, 2.676], [0.219, 2.395, 1.444], [9.909, 3.865, 8.241], [3.331, 4.181, 7.938], [0.176, 0.678, 3.704], [7.104, 9.721, 7.381], [4.13, 10.276, 0.971], [11.353, 10.097, 10.131], [10.243, 2.232, 5.704], [0.539, 1.394, 10.327], [9.472, 7.827, 6.049], [10.809, 3.689, 3.56], [9.261, 0.281, 11.112], [5.555, 5.093, 9.109], [9.656, 5.069, 5.796], [1.344, 7.54, 9.844], [7.573, 3.613, 11.037], [5.551, 4.539, 3.904], [5.35, 1.217, 11.356], [3.025, 7.705, 1.149], [3.076, 2.26, 5.911], [5.741, 10.909, 5.275], [10.257, 10.629, 6.588], [1.525, 4.619, 5.654], [7.867, 8.183, 9.947]], "Ta": [[11.253, 3.156, 9.305], [9.652, 0.888, 6.847], [11.141, 8.755, 6.257], [5.36, 6.374, 4.233], [6.071, 4.651, 10.847], [0.08, 10.352, 2.797]], "Ti": [[3.527, 1.866, 4.16], [8.632, 0.36, 1.326], [10.019, 6.799, 1.621]]}}, "run_times": ["melt and quench on the learned potential PET-MAD-S 1.6 (with VASP's single points, to correct its pressure), 6 runs (97 to 101 atoms): 5,868 to 7,641 s each on 4 vCPUs (Intel Xeon).", "r²SCAN+rVV10 relaxation in VASP, 6 runs (97 to 101 atoms): 1,033 to 4,757 s each on 16 vCPUs (AMD EPYC, Intel Xeon).", "r²SCAN response to a field in VASP, 4 runs (97 to 101 atoms): 1,451 to 3,905 s each on 16 vCPUs (AMD EPYC, Intel Xeon).", "r²SCAN response to a field in VASP (again, by damped steps, as the Born charges had missed their sum rule) (100 atoms): 2,806 s on 16 vCPUs (Intel Xeon).", "r²SCAN+rVV10 force constants in VASP, 4 runs (97 to 101 atoms): 945 to 2,093 s each on 16 vCPUs (AMD EPYC, Intel Xeon).", "r²SCAN+rVV10 elastic constants in VASP, 6 runs (97 to 101 atoms): 1,925 to 3,118 s each on 16 vCPUs (AMD EPYC, Intel Xeon).", "HSE06 levels in VASP, 4 runs (97 to 101 atoms): 328 to 445 s each on 16 vCPUs (AMD EPYC, Intel Xeon).", "r²SCAN optical spectrum in VASP, 4 runs (97 to 101 atoms): 662 to 2,069 s each on 16 vCPUs (AMD EPYC, Intel Xeon)."]}